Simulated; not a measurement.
{"subject": "ZnTe with Sb on 3.12% of the Te sites (5.6×10²⁰ cm⁻³)", "series": ["Dopants on 3.12% of the Te sites of ZnTe (5.6×10²⁰ cm⁻³)", "Sb on Te in ZnTe"], "host": {"name": "ZnTe", "space_group": "F-43m", "conventional_vectors_ang": {"a": [6.081, 0.0, 0.0], "b": [0.0, 6.081, 0.0], "c": [0.0, 0.0, 6.081]}, "about": "Its lattice was relaxed beforehand in our DFT code, with r²SCAN+rVV10.", "conduction_edge_at": "Γ", "valence_edge_at": "Γ"}, "cell": {"about": "One neutral dopant in a periodic cell with the undoped lattice, so the dopants form an ordered array, all of them substitutional, with no pairs, clusters or compensating defects. It doesn't show whether so much can be dissolved, or how much of it would be active in a real sample. In particular, one neutral dopant can't form a negative DX centre by taking another's electron.", "formula": "Zn32Te31Sb", "nearest_dopants_apart_ang": 12.2, "vectors_ang": [[12.163, 0.0, 0.0], [0.0, 12.163, 0.0], [0.0, 0.0, 12.163]]}, "structure": {"method": "r²SCAN in VASP 6.6.1 (our patched build), on a k-mesh of 3×3×3, through Γ, with our own optimiser. PBEsol first relaxed 6 starts with no symmetry in a cell of 64 atoms: the dopant on its site, with its neighbours moved out or in, with a bond broken in either of two ways, and shaken. r²SCAN then relaxed the lowest few there, each with the symmetry that it nearly had, and the best once more with no symmetry and a bond stretched. A form with less symmetry is taken only if it's lower by about 0.03 eV. In r²SCAN, a dopant whose valence differs from the replaced atom's began with a moment, and unless one is given lost it, or was lower without it. A hybrid's own relaxation, which wasn't run, might trap a carrier that this leaves free.", "site": "Te site, beside 4 Zn", "point_group": "-43m", "keeps_the_site's_symmetry": true, "dopant's_move_ang": 0.0, "bonds_ang": ["Zn 2.564", "Zn 2.564", "Zn 2.564", "Zn 2.564"], "the_replaced_atom's_bonds_ang": ["Zn 2.633", "Zn 2.633", "Zn 2.633", "Zn 2.633"], "atoms_near_the_dopant_ang": ["Sb 0.000 0.000 0.000", "Zn -1.480 -1.480 -1.480", "Zn -1.480 1.480 1.480", "Zn 1.480 -1.480 1.480", "Zn 1.480 1.480 -1.480"]}, "lattice_strain": {"method": "r²SCAN in VASP 6.6.1 (our patched build): the doped cell's stress, less the undoped cell's and corrected for the plane waves' cutoff and the forces left on its atoms, over the host's stiffness. This is the strain that would free the cell, to first order, averaged over the dopant's orientations. It includes the free carriers' own effect. The bands below are at the undoped lattice, and the gap's further change is the undoped host's under this strain, in r²SCAN.", "known_error": "Against measured lattices, for 17 dopants in Si, Ge, diamond, GaAs, GaSb and two oxides, the median error in the strain over the dopants' density was 0.25 Å³, or 9%, with every sign right, which passed our check. In those oxides, Nb's in SrTiO₃ was 1% too large, and Sn's in In₂O₃ 37% too small. It has no layered host.", "mean_linear_strain_percent": -0.033, "linear_strain_over_the_dopants'_density_ang3": -0.6, "gap's_further_change_eV": 0.005}, "bands": {"method": "Each method is a self-consistent run in VASP 6.6.1 (our patched build) on the structure above, with a Gaussian smearing of 0.08 eV and no spin–orbit coupling. Our own script unfolds its orbitals by projecting them on the host's Bloch states. A doped cell's band edge is where most of the weight of the host's edge state has gone, so the dopant's own states may lie in the gap beyond it. Where the dopant splits degenerate states, an edge or valley is the mean of those that fold onto one k-point of the cell. Changes are from the same cell with no dopant, and an edge's own shift is against the mean potential at the cores of the host's atoms beyond the dopant's neighbours. A share on an atom is that of the weight within all the atoms' spheres. Carriers count as free where over half of their orbital (or 35%, if that gives a whole number of them) lies on the host's few states nearest the edge, or nearly all on its nearest dozen, and the edge itself holds some. Two filled orbitals that share one such state evenly count as one. The plane waves reach 430 eV, with the PAW files Sb_GW, Te_GW and Zn_GW. The undoped host's Fermi surface for that many carriers comes from fine k-meshes of its primitive cell, in the same method, at 0 K, and gives the rigid bands' values. The unfolded band's shift and slope at 4 pairs of k-points then give the values with the dopant, and those with the same carriers in a uniform background in its place. Those points lie away from the array's Bragg planes, on HSE06's surface for the nearest of 0.5, 1, 2 or 3 carriers in the cell. An ordered array also slows an orbital just by mixing in the host's states that it folds nearby, as a random alloy wouldn't. So the slope is divided by that which the same mixture of up to 14 of the nearest would have in the rigid bands. The Fermi level and the edges keep the array's repulsion between those states, except among nearly level ones, whose mean is taken. The optical mass is ne²/ε₀ωp², with ωp unscreened, so a measured plasma edge lies lower by about √ε∞. It has no enhancement by phonons. None of these functionals has the carriers' dynamical screening, which narrows a real doped crystal's gap, and only the hybrid has part of their exchange. The absorption edge is the lowest vertical transition that the carriers don't block, whether or not it's allowed, with no excitons or band tails. The band that holds no carriers is taken to shift as its edge does. The array folds host states near the valence edge onto each other, and the dopant's self-consistent potential mixes them. The scattering potential is the root-mean-square matrix element between those that first become nearly level, about 0.21 eV from the edge and 0.52 Å⁻¹ apart, times the cell's volume. Where a second band is nearly level at the same wavevector, the mean includes the element with it too, which may be zero by symmetry. In the Born approximation the rate of scattering between them goes as its square. It isn't a mobility, and says nothing of scattering between other states. It's left out where the dopant mixes them strongly with further levels.", "known_error": "The masses missed our check against measured plasma energies: for 10 pairs of host and dopant, HSE06's median error was 32%, and the meta-GGAs' 19 to 34%. In HSE06, Mo in In₂O₃ got no mass, and counts as a miss. P in Ge was within 1%, Sn in In₂O₃ about 10% too light, C in GaAs 45% too heavy, and Nb in SrTiO₃ 65% too light. Two labs' masses for Al in ZnO themselves differ by a factor of 1.8. The rise of the absorption edge, or of the Fermi level over the valence edge, missed our check: for 10 donors in oxides and GaN, HSE06's was always above the measured one, by a median of 0.24 eV, or 82%, and the meta-GGAs' by 0.23 to 0.29 eV. It had the right order in 39 of the 41 pairs of one lab's samples that differ by over 0.05 eV. The gap's narrowing by carriers missed our check: for Si in β-Ga₂O₃ and Zn in GaAs, HSE06 gave only about 12% of that inferred from measurements, and the meta-GGAs about 5%. In our tests on F in ZnO and Al in Si, a cutoff of 620 eV with finer grids moved the meta-GGAs' change of gap, Fermi level and mass by at most 1%. For Al in 54 atoms of Si, a finer k-mesh moved HSE06's by 3%, 1% and under 1%. The array's shape matters. For 147 dopants in two shapes of cell, scaled to one concentration, r²SCAN's change of gap differed by a median of 0.012 eV (28% of it), and for one in ten by over 0.04 eV, or more than its own size. Between two shapes of cell, for 120 donors and acceptors in r²SCAN, the dopant's effect on the Fermi level differed by a median of 0.006 eV (2% of its depth), and for one in ten by over 0.04 eV (9%). Its effect on the mass differed by under 4% of the mass for nine in ten. ", "r²SCAN, a meta-GGA": {"k_mesh": "5×5×5, through Γ", "spin": "It was started with a moment, and lost it.", "outcome": "Each dopant gives 1 free hole to the host's valence band, or 5.6×10²⁰ cm⁻³.", "undoped_gap_eV": 1.862, "gap_change_eV": -0.089, "conduction_edge": {"shift_eV": 0.06, "weight_kept_percent": 97, "on_the_dopant_percent": 1.0}, "valence_edge": {"shift_eV": 0.148, "weight_kept_percent": 88, "on_the_dopant_percent": 11.0, "split_between": [{"shift_eV": -0.477, "weight_percent": 11}, {"shift_eV": 0.148, "weight_percent": 88}]}, "next_valleys": [{"band": "conduction", "at": "L", "from_the_edge_when_undoped_eV": 0.355, "change_eV": -0.01}], "free_holes": {"with_the_dopant": {"fermi_level_below_the_valence_edge_eV": 0.137, "fermi_level_below_the_conduction_edge_eV": 1.91, "absorption_edge's_rise_eV": 0.169, "optical_mass_in_electron_masses": 0.518, "unscreened_plasma_energy_eV": 1.22}, "undoped_in_a_uniform_background": {"gap_change_eV": 0.01, "fermi_level_below_the_valence_edge_eV": 0.16, "absorption_edge's_rise_eV": 0.291, "optical_mass_in_electron_masses": 0.515, "unscreened_plasma_energy_eV": 1.22}, "undoped_with_rigid_bands": {"fermi_level_below_the_valence_edge_eV": 0.16, "absorption_edge's_rise_eV": 0.281, "optical_mass_in_electron_masses": 0.513, "unscreened_plasma_energy_eV": 1.22, "states_at_the_fermi_level_per_eV_cm3": 5.3e+21}, "rigid_bands'_change_with_spin_orbit_coupling": {"fermi_level's_depth_eV": 0.132, "optical_mass_percent": 14}}, "band_at_the_fermi_surface": {"slope_over_the_undoped_band's": 0.99, "at_each_pair_of_k_points": [1.0, 0.99, 0.99, 0.98], "with_only_the_seven_nearest_put_down_to_the_array": 0.92, "with_the_array's_own_slowing": 0.83, "weight_kept_percent": 75, "on_the_dopant_percent": 14.0, "mostly_in_its_shell": "p", "on_the_replaced_atom_when_undoped_percent": 2.6}, "scattering_potential_for_holes_eV_ang3": 120.0}, "TASK, a meta-GGA made for band gaps": {"k_mesh": "5×5×5, through Γ", "spin": "It was started with a moment, and lost it.", "outcome": "Each dopant gives 1 free hole to the host's valence band, or 5.6×10²⁰ cm⁻³.", "undoped_gap_eV": 2.639, "gap_change_eV": -0.114, "conduction_edge": {"shift_eV": 0.047, "weight_kept_percent": 96, "on_the_dopant_percent": 0.8}, "valence_edge": {"shift_eV": 0.16, "weight_kept_percent": 86, "on_the_dopant_percent": 12.0, "split_between": [{"shift_eV": -0.491, "weight_percent": 13}, {"shift_eV": 0.161, "weight_percent": 86}]}, "next_valleys": [{"band": "conduction", "at": "L", "from_the_edge_when_undoped_eV": 0.259, "change_eV": -0.005}], "free_holes": {"with_the_dopant": {"fermi_level_below_the_valence_edge_eV": 0.136, "fermi_level_below_the_conduction_edge_eV": 2.662, "absorption_edge's_rise_eV": 0.133, "optical_mass_in_electron_masses": 0.518, "unscreened_plasma_energy_eV": 1.22}, "undoped_in_a_uniform_background": {"gap_change_eV": 0.012, "fermi_level_below_the_valence_edge_eV": 0.164, "absorption_edge's_rise_eV": 0.287, "optical_mass_in_electron_masses": 0.511, "unscreened_plasma_energy_eV": 1.22}, "undoped_with_rigid_bands": {"fermi_level_below_the_valence_edge_eV": 0.164, "absorption_edge's_rise_eV": 0.276, "optical_mass_in_electron_masses": 0.509, "unscreened_plasma_energy_eV": 1.23, "states_at_the_fermi_level_per_eV_cm3": 5.1e+21}}, "band_at_the_fermi_surface": {"slope_over_the_undoped_band's": 0.98, "at_each_pair_of_k_points": [1.0, 0.98, 0.98, 0.98], "with_only_the_seven_nearest_put_down_to_the_array": 0.91, "with_the_array's_own_slowing": 0.81, "weight_kept_percent": 73, "on_the_dopant_percent": 16.0, "mostly_in_its_shell": "p", "on_the_replaced_atom_when_undoped_percent": 2.6}, "scattering_potential_for_holes_eV_ang3": 130.0}, "LAK, a meta-GGA made for gaps and bonding": {"k_mesh": "5×5×5, through Γ", "spin": "It was started with a moment, and lost it.", "outcome": "Each dopant gives 1 free hole to the host's valence band, or 5.6×10²⁰ cm⁻³.", "undoped_gap_eV": 2.136, "gap_change_eV": -0.104, "conduction_edge": {"shift_eV": 0.055, "weight_kept_percent": 96, "on_the_dopant_percent": 0.9}, "valence_edge": {"shift_eV": 0.159, "weight_kept_percent": 87, "on_the_dopant_percent": 12.0, "split_between": [{"shift_eV": -0.465, "weight_percent": 13}, {"shift_eV": 0.159, "weight_percent": 86}]}, "next_valleys": [{"band": "conduction", "at": "L", "from_the_edge_when_undoped_eV": 0.255, "change_eV": -0.006}], "free_holes": {"with_the_dopant": {"fermi_level_below_the_valence_edge_eV": 0.135, "fermi_level_below_the_conduction_edge_eV": 2.167, "absorption_edge's_rise_eV": 0.15, "optical_mass_in_electron_masses": 0.527, "unscreened_plasma_energy_eV": 1.21}, "undoped_in_a_uniform_background": {"gap_change_eV": 0.003, "fermi_level_below_the_valence_edge_eV": 0.161, "absorption_edge's_rise_eV": 0.283, "optical_mass_in_electron_masses": 0.521, "unscreened_plasma_energy_eV": 1.21}, "undoped_with_rigid_bands": {"fermi_level_below_the_valence_edge_eV": 0.161, "absorption_edge's_rise_eV": 0.281, "optical_mass_in_electron_masses": 0.519, "unscreened_plasma_energy_eV": 1.22, "states_at_the_fermi_level_per_eV_cm3": 5.3e+21}}, "band_at_the_fermi_surface": {"slope_over_the_undoped_band's": 0.98, "at_each_pair_of_k_points": [1.0, 0.98, 0.98, 0.98], "with_only_the_seven_nearest_put_down_to_the_array": 0.91, "with_the_array's_own_slowing": 0.81, "weight_kept_percent": 73, "on_the_dopant_percent": 16.0, "mostly_in_its_shell": "p", "on_the_replaced_atom_when_undoped_percent": 2.6}, "scattering_potential_for_holes_eV_ang3": 130.0}, "no_result": {"HSE06": "It wasn't run in this cell."}, "agreement": "The methods agree on the number of free carriers. At the undoped lattice the gap narrows in r²SCAN, TASK and LAK. Against the rigid bands', the optical mass changes by no more than 8% in r²SCAN, TASK and LAK."}, "run_times": ["PBEsol relaxation of a doped cell in VASP, 6 runs (64 atoms): 254 to 751 s each on 16 vCPUs (AMD EPYC, Intel Xeon).", "r²SCAN relaxation of a doped cell in VASP, 3 runs (64 atoms): 732 to 9,151 s each on 32 vCPUs (AMD EPYC, Intel Xeon).", "r²SCAN bands of the doped cell in VASP, 2 runs (64 atoms): 1,100 to 3,552 s each on 32 vCPUs (Intel Xeon).", "r²SCAN stress of the doped cell in VASP (64 atoms): 3,879 s on 32 vCPUs (AMD EPYC).", "r²SCAN stress of the undoped cell in VASP (64 atoms): 1,825 s on 32 vCPUs (Intel Xeon).", "r²SCAN bands of the undoped cell in VASP (64 atoms): 1,326 s on 32 vCPUs (AMD EPYC).", "r²SCAN bands of the undoped cell with carriers in a uniform background in VASP (64 atoms): 1,155 s on 32 vCPUs (AMD EPYC).", "TASK bands of the doped cell in VASP (64 atoms): 4,029 s on 32 vCPUs (AMD EPYC).", "TASK bands of the undoped cell in VASP (64 atoms): 1,248 s on 32 vCPUs (AMD EPYC).", "TASK bands of the undoped cell with carriers in a uniform background in VASP (64 atoms): 1,363 s on 32 vCPUs (AMD EPYC).", "LAK bands of the doped cell in VASP (64 atoms): 3,099 s on 32 vCPUs (AMD EPYC).", "LAK bands of the undoped cell in VASP (64 atoms): 1,181 s on 32 vCPUs (AMD EPYC).", "LAK bands of the undoped cell with carriers in a uniform background in VASP (64 atoms): 1,666 s on 32 vCPUs (AMD EPYC)."]}